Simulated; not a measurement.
{"formula": "Mg12Ag6Al", "space_group": "R-3", "property": "plasma frequency and Fermi velocity", "method": {"name": "r²SCAN", "program": "The DFT code and BoltzTraP2 26.3.1", "known_error": "In our tests on 28 metals, its plasma frequencies missed the measured ones by 13% in the median and were mostly too high, most of all in the magnets Fe and FeSn, at 1.7 and 2.6 times the measured."}, "notes": ["BoltzTraP2 interpolated the bands from 16299 irreducible k-points. The sums over the Fermi surface are at 300 K, without spin–orbit coupling. The plasma frequency is Drude's, unscreened. All electrons are taken to have one mean free path λ, which isn't calculated. Correlations that make electrons heavier are left out."], "structure": {"cell": {"a": 13.034, "c": 7.424}, "sites": [["Mg", "18f", 0.008, 0.1395, 0.663], ["Mg", "18f", 0.0655, 0.5602, 0.6736], ["Ag", "18f", 0.0303, 0.2784, 0.3296], ["Al", "3a", 0, 0, 0]], "relaxed_in": "r²SCAN", "starting_structure": "a calculated one from the Alexandria database"}, "values": {"plasma_frequency_eV": 5.69, "rms_fermi_velocity_1e5_m_per_s": 8.56, "resistivity_times_mean_free_path_1e-16_ohm_m2": 13.9, "lowest_plasma_frequency_eV": 5.57, "highest_plasma_frequency_eV": 5.92, "resistivity_times_mean_free_path_along_best_axis_1e-16_ohm_m2": 12.5, "resistivity_times_mean_free_path_along_worst_axis_1e-16_ohm_m2": 14.7}, "ground_state": {"method": "r²SCAN", "program": "dft", "energy_above_hull_meV_per_atom": 74, "magnetic_order": "none"}, "notes_on_the_results": {"notes": ["The plasma frequency is 5.57 eV in the ab plane and 5.92 along c, with a root mean square of 5.69. On their own k-mesh, these sums have 0.32 states per eV and atom at the Fermi level.", "The resistivity times λ is 14.7 × 10⁻¹⁶ Ω m² in the ab plane and 12.5 along c, with a harmonic mean of 13.9."]}, "run_times": {"this_property": ["r²SCAN single point with band energies, 39 runs (19 atoms, 135 k-points): from 14 s (bands at 44 k-points) to 2.9 min (bands at 906 k-points) on 16 vCPUs, summing to 54 min.", "BoltzTraP2, band interpolation and Boltzmann transport, 5 runs (19 atoms, 7 bands): from 10 s (44 irreducible k-points) to 49 s (2,271 irreducible k-points) on 4 vCPUs (Intel Xeon), summing to 1.7 min.", "BoltzTraP2, band interpolation and Boltzmann transport, 2 runs (19 atoms, 7 bands): 2.2 min (7,130 irreducible k-points) and 14 min (16,299 irreducible k-points) on 32 vCPUs (AMD EPYC).", "Together these used 23 vCPU-hours."]}}